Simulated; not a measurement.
{"formula": "Y2ScNi9", "space_group": "R-3m", "property": "plasma frequency and Fermi velocity", "method": {"name": "r²SCAN", "program": "The DFT code and BoltzTraP2 26.3.1", "known_error": "In our tests on 28 metals, its plasma frequencies missed the measured ones by 13% in the median and were mostly too high, most of all in the magnets Fe and FeSn, at 1.7 and 2.6 times the measured."}, "notes": ["BoltzTraP2 interpolated the bands from 1008 irreducible k-points. The sums over the Fermi surface are at 300 K, without spin–orbit coupling. The plasma frequency is Drude's, unscreened. All electrons are taken to have one mean free path λ, which isn't calculated. Correlations that make electrons heavier are left out.", "These are the figures of the magnetic order that is given, and can change much with that order."], "caution": "The crystal's structure or ground state is in some doubt; see the notes after the results.", "structure": {"cell": {"a": 4.869, "c": 24.111}, "sites": [["Y", "6c", 0, 0, 0.1371], ["Sc", "3a", 0, 0, 0], ["Ni", "3b", 0, 0, 0.5], ["Ni", "6c", 0, 0, 0.3333], ["Ni", "18h", 0.1662, 0.8338, 0.2531]], "relaxed_in": "r²SCAN", "starting_structure": "a calculated one from the Alexandria database"}, "values": {"plasma_frequency_eV": 2.83, "rms_fermi_velocity_1e5_m_per_s": 2.51, "resistivity_times_mean_free_path_1e-16_ohm_m2": 16.8, "lowest_plasma_frequency_eV": 2.45, "highest_plasma_frequency_eV": 3.0, "resistivity_times_mean_free_path_along_best_axis_1e-16_ohm_m2": 15.6, "resistivity_times_mean_free_path_along_worst_axis_1e-16_ohm_m2": 20.0, "spin_polarisation_of_current_percent": 4}, "ground_state": {"method": "r²SCAN", "program": "dft", "energy_above_hull_meV_per_atom": 47, "magnetic_order": "ferromagnetic", "kind_of_order_is_decided_in_this_method": false}, "notes_on_the_results": {"notes": ["The plasma frequency is 3.00 eV in the ab plane and 2.45 along c, with a root mean square of 2.83.", "The resistivity times λ is 15.6 × 10⁻¹⁶ Ω m² in the ab plane and 20.0 along c, with a harmonic mean of 16.8.", "The mean plasma frequency is 2.04 eV for the majority spin and 1.97 eV for the minority spin, which add in squares. In these sums the two spins have 0.24 and 0.43 states per eV and atom, with root-mean-square velocities of 3.04 and 2.16 × 10⁵ m/s. With one relaxation time, the current's spin polarisation is 4%, in favour of the majority spin.", "The remaining notes are on the crystal's structure and ground state.", "The magnetic order is undecided, since the lowest states are too close to rank with confidence. DFT often gives a metal weak moments that the real one lacks, so this one's may not be real."]}, "run_times": {"this_property": ["r²SCAN single point with band energies, 9 runs (12 atoms, 578 k-points, spin-polarised): from 12 s (bands at 58 k-points) to 81 s (bands at 320 k-points) on 16 vCPUs, summing to 6.5 min.", "BoltzTraP2, band interpolation and Boltzmann transport, 4 runs (12 atoms, 18 bands): from 7 s (144 irreducible k-points) to 13 s (1,008 irreducible k-points) on 4 vCPUs (Intel Xeon), summing to 35 s.", "Together these used 1.8 vCPU-hours."]}}